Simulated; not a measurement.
{"formula": "TiCu4Au", "space_group": "F-43m", "property": "relaxed structure and formation energy", "method": {"name": "r²SCAN", "program": "our DFT code", "known_error": "On alloys and other crystals with few anions or none in our tests, it missed measured formation enthalpies by 0.05 eV per atom and volumes by 1.5% on average. Its competing phases and elements may have used one too. Put on one zero, their energies agreed within 0.13 meV per atom in nine of ten, but about one magnetic run in fifty ended in another state."}, "notes": ["A learned potential took the relaxation's first steps, and DFT finished it. No distortion of lower symmetry was looked for, except any that an order of spins or orbitals brings, so the crystal may be unstable against one.", "The values with spin–orbit coupling rest on a further run, with no atom moved. All the others leave it out. In our tests on six compounds, our DFT code and VASP differed by 0.01 eV per atom on average in the coupling's effect on the formation energy.", "The hull is built from a list of measured and predicted phases of these elements, in the same method. Most of those were relaxed by a learned potential and then loosely by DFT, which in a few left the potential's cell as it was.", "In our tests the cohesive energies of 22 transition metals missed by 0.4 eV per atom on average, and a compound carries its elements' errors in proportion.", "The states at the Fermi level are averaged over about 0.1 eV.", "The formation energy is relative to ω-Ti (lower in r²SCAN than its usual form), fcc Cu and fcc Au.", "Our list of phases has no other structure of this formula, so none was compared."], "values": {"formation_energy_eV_per_atom": -0.155, "energy_above_hull_meV_per_atom": 5, "cohesive_energy_eV_per_atom": 4.1, "band_gap_eV": 0.0, "states_at_fermi_level_per_eV_per_atom": 0.78, "unenhanced_sommerfeld_coefficient_mJ_per_K2_per_mol_of_atoms": 1.83, "density_g_per_cm3": 10.58, "volume_Å3_per_atom": 13.06, "magnetic_order": "none", "formation_energy_with_spin_orbit_eV_per_atom": -0.166, "band_gap_with_spin_orbit_eV": 0.0, "states_at_fermi_level_with_spin_orbit_per_eV_per_atom": 0.76, "dimensions_of_bonding": 3, "is_polar": false, "nearest_neighbours_Å": {"Cu–Cu": 2.4, "Cu–Au": 2.82, "Ti–Cu": 2.82}, "neighbours": {"Ti": "12 Cu at 2.82 Å and 4 Au at 2.94 Å", "Cu": "6 Cu at 2.40 Å, 3 Ti at 2.82 Å and 3 Au at 2.82 Å [icosahedron]", "Au": "12 Cu at 2.82 Å and 4 Ti at 2.94 Å"}, "lowest_mixture_of_other_formulas": [{"formula": "TiCu4", "space_group": "Pnma", "share_of_atoms": 0.417, "formation_energy_eV_per_atom": -0.091, "structure_is_from": "the Materials Project"}, {"formula": "Cu", "share_of_atoms": 0.333}, {"formula": "TiAu2", "space_group": "Cmcm", "share_of_atoms": 0.25, "formation_energy_eV_per_atom": -0.489, "structure_is_from": "our own calculations"}], "energy_above_that_mixture_meV_per_atom": 5}, "structure": {"cell": {"a": 6.793}, "sites": [["Ti", "4a", 0, 0, 0], ["Cu", "16e", 0.6251, 0.6251, 0.6251], ["Au", "4c", 0.25, 0.25, 0.25]], "relaxed_in": "r²SCAN", "before_relaxation": {"source": "a calculated one from the Alexandria database", "space_group": "F-43m", "cell": {"a": 6.874}, "sites": [["Ti", "4a", 0, 0, 0], ["Cu", "16e", 0.6251, 0.6251, 0.6251], ["Au", "4c", 0.25, 0.25, 0.25]]}}, "notes_on_the_results": {"notes": ["The relaxed crystal is itself among the listed phases, one from Alexandria.", "No lower state came from starting with parallel or opposed spins."]}, "run_times": {"relaxation_and_ground_state": ["The learned potential PET-MAD, first guess at the structure, which DFT may not use (6 atoms): 19 s on 4 vCPUs (Intel Xeon).", "Our DFT code, r²SCAN single point, 9 runs: from 5 s (6 atoms, 432 k-points, light settings) to 36 s (12 atoms, 256 k-points, spin-polarised, light settings) on 4 vCPUs (AMD EPYC), summing to 2.0 min.", "Our DFT code, r²SCAN relaxation (6 atoms, 8×8×8 k-mesh, 4 steps): 12 s on 4 vCPUs (AMD EPYC).", "Our DFT code, r²SCAN single point with band energies (6 atoms, 8×8×8 k-mesh, bands at 108 k-points): 16 s on 4 vCPUs (AMD EPYC).", "Our DFT code, r²SCAN single point with density of states (6 atoms, 6×6×6 k-mesh, 12×12×12 k-mesh for the density of states): 10 s on 4 vCPUs (AMD EPYC).", "Our DFT code, r²SCAN+SOC single point with density of states (6 atoms, 6×6×6 k-mesh, 12×12×12 k-mesh for the density of states): 10 s on 16 vCPUs (AMD EPYC).", "Together these used 15 vCPU-minutes."]}}